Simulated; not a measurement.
{"formula": "YMn2AlC", "space_group": "Cmcm", "property": "plasma frequency and Fermi velocity", "method": {"name": "r²SCAN", "program": "The DFT code and BoltzTraP2 26.3.1", "known_error": "In our tests on 28 metals, its plasma frequencies missed the measured ones by 13% in the median and were mostly too high, most of all in the magnets Fe and FeSn, at 1.7 and 2.6 times the measured."}, "notes": ["BoltzTraP2 interpolated the bands from 315 irreducible k-points. The sums over the Fermi surface are at 300 K, without spin–orbit coupling. The plasma frequency is Drude's, unscreened. All electrons are taken to have one mean free path λ, which isn't calculated. Correlations that make electrons heavier are left out.", "These are the figures of the magnetic order that is given, and can change much with that order.", "The remaining notes are on the crystal's structure and ground state.", "r²SCAN can give a metal moments that are too large, or that the real one lacks, and can choose the wrong order."], "structure": {"cell": {"a": 3.842, "b": 10.968, "c": 7.275}, "sites": [["Y", "4c", 0, 0.456, 0.25], ["Mn", "8f", 0, 0.1642, 0.0617], ["Al", "4c", 0, 0.7364, 0.25], ["C", "4a", 0, 0, 0]], "relaxed_in": "r²SCAN", "starting_structure": "a calculated one from the Alexandria database"}, "values": {"plasma_frequency_eV": 1.99, "rms_fermi_velocity_1e5_m_per_s": 2.71, "resistivity_times_mean_free_path_1e-16_ohm_m2": 36.4, "lowest_plasma_frequency_eV": 1.39, "highest_plasma_frequency_eV": 2.4, "resistivity_times_mean_free_path_along_best_axis_1e-16_ohm_m2": 24.9, "resistivity_times_mean_free_path_along_worst_axis_1e-16_ohm_m2": 73.7}, "ground_state": {"method": "r²SCAN", "program": "dft", "energy_above_hull_meV_per_atom": 75, "magnetic_order": "antiferromagnetic"}, "notes_on_the_results": {"notes": ["The plasma frequency is 2.40 eV along a, 2.05 along c and 1.39 along b, with a root mean square of 1.99. On their own k-mesh, these sums have 0.32 states per eV and atom at the Fermi level.", "The resistivity times λ is 24.9 × 10⁻¹⁶ Ω m² along a, 34.9 along c and 73.7 along b, with a harmonic mean of 36.4."]}, "run_times": {"this_property": ["r²SCAN single point with band energies, 5 runs (20 atoms, 300 k-points, spin-polarised): from 26 s (bands at 135 k-points) to 92 s (bands at 320 k-points) on 16 vCPUs, summing to 4.2 min.", "BoltzTraP2, band interpolation and Boltzmann transport, 3 runs (20 atoms, 20 bands): from 4 s (54 irreducible k-points) to 5 s (315 irreducible k-points) on 4 vCPUs (AMD EPYC), summing to 13 s.", "Together these used 68 vCPU-minutes."]}}